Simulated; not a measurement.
{"formula": "SnS2", "space_group": "P-3m1", "property": "how the gap and the moments change with volume and pressure", "method": {"name": "a calculation under pressure, starting from the crystal as relaxed in BEEF-vdW", "program": "VASP 6.6.1", "run_in": "BEEF-vdW", "as_run": ["VASP calculated the response to pressure, in BEEF-vdW."], "in_general": "The crystal is held at 2% less and more volume, or 1% if its gap is narrow, with its shape and atoms relaxed, in the ground state's own method and magnetic order. The gap is that method's own, and not a hybrid's. No slope counts where the two sides differ widely, as when another band edge or spin state takes over. Our DFT code or VASP gives each cell's forces, stress, moments and levels. Our DFT code relaxes the atoms, and our own scripts do so for VASP, whose stress they correct for its cutoff. They also choose the cells and take differences."}, "values": {"gap's_slope_with_the_logarithm_of_the_volume_in_eV": 0.15, "gap's_slope_with_pressure_in_meV_per_GPa": -9.4, "least_direct_gap's_slope_with_the_logarithm_of_the_volume_in_eV": -0.59, "growth_of_the_moments_for_1%_more_volume_in_%": null, "bulk_modulus_under_hydrostatic_pressure_in_GPa": 15}, "structure": {"cell": {"a": 3.72, "c": 6.413}, "sites": [["Sn", "1a", 0, 0, 0], ["S", "2d", "1/3", "2/3", 0.2303]], "relaxed_in": "BEEF-vdW", "starting_structure": "a measured one from the Crystallography Open Database"}, "notes_on_the_results": {"notes": ["VASP calculated the response to pressure, in BEEF-vdW.", "Under pressure: with 2% less and more volume (steps of 0.02 in ln V), and the shape and atoms relaxed, the pressure changes by +0.33 and −0.29 GPa, which is a bulk modulus of 15.4 GPa. Each 1% of volume changes a by 0.08% and c by 0.83%.", "The BEEF-vdW gap changes by −3 meV when squeezed and by +3 meV when stretched, so dE/d ln V is 0.15 eV and dE/dP is −9.4 meV per GPa.", "The least direct gap changes by +13 meV when squeezed and by −11 meV when stretched, so its dE/d ln V is −0.59 eV and its dE/dP is 38.4 meV per GPa."]}, "run_times": {"this_calculation": ["The learned potential PET-OMat, finite-difference Hessian to precondition DFT's relaxation, 5 runs (3 atoms): 6 to 9 s each on 4 vCPUs (AMD EPYC), summing to 39 s.", "VASP, BEEF-vdW relaxation in a fixed cell, 5 runs (3 atoms, 576 k-points): from 32 s (1 step) to 50 s (2 steps) on 16 vCPUs (AMD EPYC), summing to 3.6 min.", "VASP, BEEF-vdW single point with band energies, 3 runs (3 atoms, 144 k-points, bands at 42 k-points): 20 to 25 s each on 16 vCPUs (AMD EPYC), summing to 66 s.", "Together these used 78 vCPU-minutes."]}}